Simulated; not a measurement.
{"series": "decomposition of an adsorbed fragment, as the crystal changes (reaction: BH* → B* + H*; face: (001)-2×1; cover of the other sites: none; site: the two atoms of one dimer, bridged)", "what_changes": "the crystal", "about": "These values are gathered from the members' own records, and the series may have further members that aren't given here. A pair of members is compared in the methods that have both. The methods disagree on it if two put it in opposite orders, each by more than any stated margin, and it's otherwise too close to tell if one is within that margin. Signs are counted likewise. A percentage is null where the mean size is within the margin. Agreement between methods doesn't show that they're right.", "quantities": [{"quantity": "the barrier from the lowest earlier minimum on the surface to the saddle, in eV", "methods_and_checks": ["Plane-wave PAW DFT on slabs in the DFT code, with no zero-point terms. A learned potential proposed the structures, r²SCAN+rVV10 converged them, and any other method is a single point on those. This sort of step missed our check against measurements. Against a barrier that we estimated from the measured lifetime of SiH₃ on Si(001) and an assumed prefactor, with zero-point terms added and the lowest of our mechanisms, r²SCAN+rVV10 was 0.34 eV too low (36% of its size). On the same structures the error was 0.34 eV (37%) in HSE06-D3(BJ), 0.53 eV (56%) in rev-vdW-DF2, 0.40 eV (43%) in RPBE. RPBE has no dispersion term, so can put a state that dispersion binds, as it does a large adsorbed molecule, far too high. The methods' agreement is therefore also counted without it."], "members": [{"member": "Ge, bridging the two atoms of one dimer (Ge and Ge)", "r²SCAN+rVV10": 1.9, "HSE06-D3(BJ)": 1.92, "rev-vdW-DF2": 1.64, "RPBE": 1.69}, {"member": "Si, bridging the two atoms of one dimer (Si and Si)", "note": "Its own record lists a doubt.", "r²SCAN+rVV10": 1.71, "HSE06-D3(BJ)": 1.84, "rev-vdW-DF2": 1.63, "RPBE": 1.68}], "agreement": {"margin": 0.03, "all methods but RPBE": {"on_each_member's_sign": {"agree": 2, "disagree": 0}, "on_each_pair's_order": {"agree": 0, "disagree": 0, "too_close_to_tell": 1}}, "all methods": {"on_each_member's_sign": {"agree": 2, "disagree": 0}, "on_each_pair's_order": {"agree": 0, "disagree": 0, "too_close_to_tell": 1}}, "HSE06-D3(BJ) against r²SCAN+rVV10": {"on_each_member's_sign": {"agree": 2, "disagree": 0}, "on_each_pair's_order": {"agree": 1, "disagree": 0}, "mean_difference": 0.075, "mean_absolute_difference_as_percent_of_the_mean_size": 4.2, "mean_absolute_difference_in_changes_between_members_as_percent_of_their_mean_size": 57.9}, "rev-vdW-DF2 against r²SCAN+rVV10": {"on_each_member's_sign": {"agree": 2, "disagree": 0}, "on_each_pair's_order": {"agree": 0, "disagree": 0, "too_close_to_tell": 1}, "mean_difference": -0.17, "mean_absolute_difference_as_percent_of_the_mean_size": 9.4, "mean_absolute_difference_in_changes_between_members_as_percent_of_their_mean_size": 94.7}, "RPBE against r²SCAN+rVV10": {"on_each_member's_sign": {"agree": 2, "disagree": 0}, "on_each_pair's_order": {"agree": 0, "disagree": 0, "too_close_to_tell": 1}, "mean_difference": -0.12, "mean_absolute_difference_as_percent_of_the_mean_size": 6.6, "mean_absolute_difference_in_changes_between_members_as_percent_of_their_mean_size": 94.7}}}, {"quantity": "the largest rise on the whole way from the reactants to the products, any desorption included, in eV", "methods_and_checks": ["Plane-wave PAW DFT on slabs in the DFT code, with no zero-point terms. A learned potential proposed the structures, r²SCAN+rVV10 converged them, and any other method is a single point on those. This sort of step missed our check against measurements. Against a barrier that we estimated from the measured lifetime of SiH₃ on Si(001) and an assumed prefactor, with zero-point terms added and the lowest of our mechanisms, r²SCAN+rVV10 was 0.34 eV too low (36% of its size). On the same structures the error was 0.34 eV (37%) in HSE06-D3(BJ), 0.53 eV (56%) in rev-vdW-DF2, 0.40 eV (43%) in RPBE. RPBE has no dispersion term, so can put a state that dispersion binds, as it does a large adsorbed molecule, far too high. The methods' agreement is therefore also counted without it."], "members": [{"member": "Ge, bridging the two atoms of one dimer (Ge and Ge)", "r²SCAN+rVV10": 1.9, "HSE06-D3(BJ)": 1.92, "rev-vdW-DF2": 1.64, "RPBE": 1.69}, {"member": "Si, bridging the two atoms of one dimer (Si and Si)", "note": "Its own record lists a doubt.", "r²SCAN+rVV10": 1.71, "HSE06-D3(BJ)": 1.84, "rev-vdW-DF2": 1.63, "RPBE": 1.68}], "agreement": {"margin": 0.03, "all methods but RPBE": {"on_each_member's_sign": {"agree": 2, "disagree": 0}, "on_each_pair's_order": {"agree": 0, "disagree": 0, "too_close_to_tell": 1}}, "all methods": {"on_each_member's_sign": {"agree": 2, "disagree": 0}, "on_each_pair's_order": {"agree": 0, "disagree": 0, "too_close_to_tell": 1}}, "HSE06-D3(BJ) against r²SCAN+rVV10": {"on_each_member's_sign": {"agree": 2, "disagree": 0}, "on_each_pair's_order": {"agree": 1, "disagree": 0}, "mean_difference": 0.075, "mean_absolute_difference_as_percent_of_the_mean_size": 4.2, "mean_absolute_difference_in_changes_between_members_as_percent_of_their_mean_size": 57.9}, "rev-vdW-DF2 against r²SCAN+rVV10": {"on_each_member's_sign": {"agree": 2, "disagree": 0}, "on_each_pair's_order": {"agree": 0, "disagree": 0, "too_close_to_tell": 1}, "mean_difference": -0.17, "mean_absolute_difference_as_percent_of_the_mean_size": 9.4, "mean_absolute_difference_in_changes_between_members_as_percent_of_their_mean_size": 94.7}, "RPBE against r²SCAN+rVV10": {"on_each_member's_sign": {"agree": 2, "disagree": 0}, "on_each_pair's_order": {"agree": 0, "disagree": 0, "too_close_to_tell": 1}, "mean_difference": -0.12, "mean_absolute_difference_as_percent_of_the_mean_size": 6.6, "mean_absolute_difference_in_changes_between_members_as_percent_of_their_mean_size": 94.7}}}, {"quantity": "the reaction energy, in eV", "methods_and_checks": ["Plane-wave PAW DFT on slabs in the DFT code, with no zero-point terms. A learned potential proposed the structures, r²SCAN+rVV10 converged them, and any other method is a single point on those. This sort of step missed our check against measurements. Against a barrier that we estimated from the measured lifetime of SiH₃ on Si(001) and an assumed prefactor, with zero-point terms added and the lowest of our mechanisms, r²SCAN+rVV10 was 0.34 eV too low (36% of its size). On the same structures the error was 0.34 eV (37%) in HSE06-D3(BJ), 0.53 eV (56%) in rev-vdW-DF2, 0.40 eV (43%) in RPBE. RPBE has no dispersion term, so can put a state that dispersion binds, as it does a large adsorbed molecule, far too high. The methods' agreement is therefore also counted without it."], "members": [{"member": "Ge, bridging the two atoms of one dimer (Ge and Ge)", "r²SCAN+rVV10": 0.35, "HSE06-D3(BJ)": 0.31, "rev-vdW-DF2": 0.28, "RPBE": 0.27}, {"member": "Si, bridging the two atoms of one dimer (Si and Si)", "note": "Its own record lists a doubt.", "r²SCAN+rVV10": 0.07, "HSE06-D3(BJ)": 0.02, "rev-vdW-DF2": 0.18, "RPBE": 0.26}], "agreement": {"margin": 0.03, "all methods but RPBE": {"on_each_member's_sign": {"agree": 1, "disagree": 0, "too_close_to_tell": 1}, "on_each_pair's_order": {"agree": 1, "disagree": 0}}, "all methods": {"on_each_member's_sign": {"agree": 1, "disagree": 0, "too_close_to_tell": 1}, "on_each_pair's_order": {"agree": 0, "disagree": 0, "too_close_to_tell": 1}}, "HSE06-D3(BJ) against r²SCAN+rVV10": {"on_each_member's_sign": {"agree": 1, "disagree": 0, "too_close_to_tell": 1}, "on_each_pair's_order": {"agree": 1, "disagree": 0}, "mean_difference": -0.045, "mean_absolute_difference_as_percent_of_the_mean_size": 21.4, "mean_absolute_difference_in_changes_between_members_as_percent_of_their_mean_size": 3.6}, "rev-vdW-DF2 against r²SCAN+rVV10": {"on_each_member's_sign": {"agree": 2, "disagree": 0}, "on_each_pair's_order": {"agree": 1, "disagree": 0}, "mean_difference": 0.02, "mean_absolute_difference_as_percent_of_the_mean_size": 42.9, "mean_absolute_difference_in_changes_between_members_as_percent_of_their_mean_size": 64.3}, "RPBE against r²SCAN+rVV10": {"on_each_member's_sign": {"agree": 2, "disagree": 0}, "on_each_pair's_order": {"agree": 0, "disagree": 0, "too_close_to_tell": 1}, "mean_difference": 0.055, "mean_absolute_difference_as_percent_of_the_mean_size": 64.3, "mean_absolute_difference_in_changes_between_members_as_percent_of_their_mean_size": 96.4}}}]}